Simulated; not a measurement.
{"material": "amorphous SiO₂/largely crystalline HfO₂ with an oxide layer of 75% Tc and 25% Te", "family": "dipole layers between amorphous silica and largely crystalline hafnia", "design": {"dopant": "Te", "codopant": "Tc", "share": 75}, "added_cations_1e14_per_cm2": {"Tc": 5.44, "Te": 1.81}, "method": "Learned potentials made this structure. NEP89 quenched the two films, and PET-MAD relaxed them, and then, with every mass set to 25 u, melted the middle of the stack at 5000 K, held it at 3200 K for 4.5 ps, cooled it to 1400 K in 9 ps and then to 100 K, and relaxed it. r²SCAN at 500 eV (PAW, Γ point, dipole correction) then relaxed it for up to 12 steps, towards 0.12 eV/Å. Atoms tagged 0 stayed where the potentials put them, and those tagged 2 moved as one body. The undoped stacks' and crystalline oxides' values were calculated beforehand in the DFT code, with the same PAW files. A threshold shift is the vacuum step of a blank, which is the same stack with a layer of HfO₂, less this stack's. In trials with Tc alone, no chain of bonds joined the silica to the hafnia in 8 of 11 cells. The shift of such a cell is that of two separate faces with the oxide between them, and not of a bonded gate stack.", "check_against_measurements": "This method missed its check: for six elements, differences between mean shifts were 0.32 V off, where 0.25 was allowed and predicting no change gives 0.44. That supports a large change's direction, and not its size. The other quantities are unchecked. No measured shift was compared for Tc. No measured shift was compared for Te.", "limits": "There is no silicon channel, gate metal or fixed charge, and the layer was put at the interface by hand. The potentials have no explicit long-range electrostatics. PET-MAD's energies favour large dipoles more than r²SCAN's do, so it probably exaggerates differences between layers. The slab's free faces can set its gap. The melt's height is fixed by an assumed volume for each oxide, which the added thickness mostly repeats.", "note": "This is one small glass. Its step scatters from glass to glass by 0.6 to 1.2 V, depending on the layer, so only the mean of many is a prediction. A state's shares are as the DFT code divides it among the atoms, and another division would give other shares.", "zero_of_the_shifts": "The blank only adds HfO₂ to HfO₂, which should shift nothing, yet its vacuum step lies 0.26 ± 0.05 V from that of the stack with no layer, for an unknown cause. So the zero of these shifts is unsure by about that much, and those from the blank were mostly more negative than the measured ones.", "r2SCAN": {"vacuum_step_hafnia_less_silica_eV": -0.484, "slab_gap_eV": 1.552, "highest_filled_state_shares": {"O": 0.94, "Si": 0.0, "Hf": 0.04, "Te": 0.0, "Tc": 0.01}, "lowest_empty_state_shares": {"O": 0.45, "Si": 0.0, "Hf": 0.03, "Te": 0.0, "Tc": 0.52}, "threshold_shift_V": -0.931, "largest_force_left_eV_per_angstrom": 0.294, "dopants": {"Tc": {"effective_coordination_number": 4.12, "oxygen_bond_angstrom": 1.754, "share_of_its_oxygens_on_Si": 0.07, "share_of_its_oxygens_on_Hf": 0.54}, "Te": {"effective_coordination_number": 3.34, "oxygen_bond_angstrom": 1.943, "share_of_its_oxygens_on_Si": 1.0, "share_of_its_oxygens_on_Hf": 0.0}}, "Si_O_Si_bridges": 43, "oxygens_on_one_Si": 10, "O_O_bonds": 0}, "structure_from_the_learned_potentials": {"cell_angstrom": [10.5, 10.5, 32.0], "elements": "O O O O O Si Si O Si Si Si O Si Si O O O Si O Si Si O O Si Si Si O O O O O Si O O O O O O O O Si O O O Si O O O O O O O O Si O O O Si Si O Si Si Si O Si O Si O O O O O Hf O O O Hf O Hf O O O O O O O Hf O O O Hf Hf O O O O Hf O O O O O O Hf Hf O Hf O Hf O O Hf O O Hf Hf O O Hf O Hf O Hf O Hf O Hf O O Hf O Hf O O Hf O O O O O O O Hf Hf Te O O O O O Tc O O O O O O O Te O O O O Tc Tc O O Tc O Tc O O O O Tc O O", "tags": "101011000000111100101101001100010011001110100001010111001011010010110110211222221212112212212221212111111112222111222112211211122212121221211211111111111111111111111111111111111", "positions_angstrom": [[8.939, 7.832, 10.681], [6.463, 9.793, 5.365], [3.668, 7.356, 11.56], [7.145, 3.904, 5.745], [6.415, 7.74, 12.111], [9.389, 0.704, 9.147], [5.062, 9.721, 6.203], [4.737, 3.018, 6.289], [2.286, 0.317, 6.282], [1.471, 7.931, 7.551], [6.609, 5.971, 8.638], [3.157, 4.156, 8.019], [6.943, 3.475, 14.858], [2.159, 6.732, 11.427], [0.955, 8.093, 9.077], [6.57, 4.448, 20.698], [5.326, 6.929, 8.263], [5.747, 4.28, 6.48], [1.905, 0.771, 18.99], [3.699, 2.698, 7.478], [10.44, 8.447, 10.306], [4.31, 1.58, 13.285], [3.79, 0.089, 5.646], [5.032, 2.937, 12.782], [8.681, 3.822, 6.313], [6.807, 9.943, 8.632], [10.068, 10.025, 10.037], [7.509, 0.0, 15.633], [4.597, 8.189, 6.093], [6.177, 4.528, 8.031], [0.676, 4.201, 8.657], [3.938, 2.158, 10.218], [8.748, 3.639, 7.933], [8.982, 10.395, 5.425], [6.99, 7.934, 15.778], [6.902, 6.207, 10.193], [1.889, 9.407, 6.994], [8.011, 6.479, 7.917], [9.832, 2.106, 9.845], [7.737, 0.682, 9.17], [2.161, 4.342, 9.299], [4.516, 2.015, 8.697], [0.751, 3.379, 12.654], [9.978, 0.842, 7.642], [9.97, 1.032, 6.026], [5.452, 10.163, 7.742], [8.366, 7.775, 5.602], [2.564, 3.048, 10.22], [2.732, 6.909, 7.299], [0.966, 7.874, 11.456], [0.962, 0.732, 5.418], [1.847, 5.822, 12.722], [3.671, 0.706, 10.911], [0.837, 4.854, 13.53], [9.45, 2.54, 5.666], [2.49, 1.681, 7.156], [4.215, 4.255, 13.374], [7.912, 9.303, 5.944], [4.85, 7.907, 12.541], [6.624, 8.923, 9.872], [9.066, 6.73, 6.657], [7.298, 7.707, 10.735], [4.341, 6.862, 6.954], [4.889, 5.607, 6.049], [3.697, 0.297, 12.499], [9.337, 5.275, 5.975], [9.762, 3.615, 9.203], [0.906, 9.695, 15.509], [0.046, 7.358, 6.987], [2.233, 5.732, 10.125], [9.346, 4.417, 10.584], [7.828, 9.237, 7.577], [9.598, 9.436, 25.095], [1.988, 6.058, 22.452], [8.145, 3.421, 18.193], [0.21, 0.686, 24.816], [6.929, 7.686, 26.186], [5.778, 2.436, 26.626], [4.338, 2.434, 25.106], [2.97, 9.427, 26.568], [6.706, 0.476, 17.925], [0.526, 5.936, 26.632], [9.462, 5.724, 23.002], [5.778, 5.939, 26.626], [8.252, 0.859, 20.125], [9.498, 2.407, 23.019], [6.93, 4.186, 26.192], [2.968, 5.931, 26.58], [8.636, 5.999, 18.879], [0.211, 4.184, 24.819], [9.595, 2.436, 25.098], [2.395, 8.119, 22.599], [2.933, 0.684, 24.621], [5.458, 4.184, 24.81], [2.969, 2.426, 26.585], [10.37, 0.716, 21.242], [9.596, 5.936, 25.094], [4.109, 9.362, 22.971], [0.526, 2.433, 26.635], [9.634, 1.232, 17.42], [1.724, 1.78, 15.261], [2.717, 0.739, 21.495], [8.987, 9.477, 22.978], [3.103, 4.159, 22.531], [10.102, 0.428, 19.15], [6.974, 2.345, 22.405], [1.158, 1.022, 22.603], [5.46, 7.682, 24.8], [4.341, 5.932, 25.105], [2.936, 7.672, 24.62], [8.217, 2.44, 26.564], [9.801, 7.695, 19.45], [9.14, 4.274, 20.814], [0.771, 9.201, 19.361], [1.678, 7.681, 26.205], [1.676, 4.181, 26.211], [8.186, 4.186, 24.607], [0.196, 6.984, 14.826], [8.541, 7.602, 22.426], [8.186, 0.69, 24.606], [6.927, 0.687, 26.189], [10.318, 7.416, 21.431], [4.659, 0.571, 22.076], [8.217, 9.437, 26.556], [0.37, 5.298, 21.48], [1.368, 3.446, 22.022], [7.846, 1.67, 16.75], [2.933, 4.174, 24.627], [0.527, 9.434, 26.633], [4.343, 9.432, 25.098], [5.426, 7.029, 20.37], [1.678, 0.682, 26.207], [4.591, 9.483, 12.753], [0.214, 7.687, 24.811], [7.997, 4.016, 22.442], [5.778, 9.436, 26.619], [8.218, 5.94, 26.558], [7.94, 8.109, 20.616], [8.188, 7.684, 24.604], [9.679, 5.14, 13.21], [6.978, 5.988, 22.519], [5.456, 0.686, 24.804], [6.997, 9.805, 19.634], [8.33, 0.822, 22.194], [9.36, 3.475, 12.324], [5.006, 2.957, 11.164], [6.454, 5.105, 14.845], [6.114, 2.733, 15.994], [8.85, 9.364, 18.706], [0.481, 5.767, 19.579], [0.649, 6.275, 16.294], [6.551, 3.049, 13.293], [10.222, 4.83, 17.086], [10.352, 7.364, 17.396], [3.223, 9.144, 18.033], [1.219, 9.553, 23.046], [8.462, 3.068, 15.098], [2.196, 0.01, 13.034], [4.586, 5.419, 14.849], [4.481, 5.822, 22.936], [10.057, 0.887, 13.792], [4.069, 4.646, 20.828], [2.281, 6.544, 16.638], [1.07, 0.479, 14.444], [6.395, 9.334, 16.506], [1.284, 4.692, 15.033], [6.129, 8.614, 18.145], [2.811, 9.862, 19.464], [2.789, 8.482, 20.668], [9.468, 4.386, 18.753], [4.175, 2.443, 22.954], [6.51, 10.305, 21.65], [4.522, 10.415, 19.998], [4.652, 7.07, 13.957], [5.505, 5.668, 21.322], [4.87, 9.61, 15.859], [0.1, 3.138, 19.13]]}, "structure_after_r2SCAN": {"cell_angstrom": [10.5, 10.5, 32.0], "elements": "O O O O O Si Si O Si Si Si O Si Si O O O Si O Si Si O O Si Si Si O O O O O Si O O O O O O O O Si O O O Si O O O O O O O O Si O O O Si Si O Si Si Si O Si O Si O O O O O Hf O O O Hf O Hf O O O O O O O Hf O O O Hf Hf O O O O Hf O O O O O O Hf Hf O Hf O Hf O O Hf O O Hf Hf O O Hf O Hf O Hf O Hf O Hf O O Hf O Hf O O Hf O O O O O O O Hf Hf Te O O O O O Tc O O O O O O O Te O O O O Tc Tc O O Tc O Tc O O O O Tc O O", "tags": "101011000000111100101101001100010011001110100001010111001011010010110110211222221212112212212221212111111112222111222112211211122212121221211211111111111111111111111111111111111", "positions_angstrom": [[8.973, 7.844, 10.655], [6.463, 9.793, 5.365], [3.773, 7.582, 11.379], [7.145, 3.904, 5.745], [6.484, 7.779, 12.103], [9.389, 0.731, 9.151], [5.062, 9.721, 6.203], [4.737, 3.018, 6.289], [2.286, 0.317, 6.282], [1.471, 7.931, 7.551], [6.609, 5.971, 8.638], [3.157, 4.156, 8.019], [7.305, 4.013, 14.429], [2.298, 6.867, 11.316], [0.966, 8.12, 9.065], [6.606, 5.026, 20.375], [5.326, 6.929, 8.263], [5.747, 4.28, 6.48], [2.122, 1.323, 18.669], [3.699, 2.698, 7.478], [10.466, 8.478, 10.302], [4.719, 1.736, 13.244], [3.79, 0.089, 5.646], [5.234, 3.159, 12.68], [8.681, 3.822, 6.313], [6.807, 9.943, 8.632], [10.078, 10.05, 10.033], [7.697, 0.597, 15.444], [4.597, 8.189, 6.093], [6.177, 4.528, 8.031], [0.676, 4.201, 8.657], [3.958, 2.264, 10.221], [8.748, 3.639, 7.933], [8.982, 10.395, 5.425], [6.621, 8.653, 15.154], [6.917, 6.215, 10.188], [1.889, 9.407, 6.994], [8.011, 6.479, 7.917], [9.836, 2.128, 9.83], [7.734, 0.686, 9.16], [2.155, 4.383, 9.285], [4.516, 2.015, 8.697], [1.031, 3.541, 12.835], [9.978, 0.842, 7.642], [9.97, 1.032, 6.026], [5.452, 10.163, 7.742], [8.366, 7.775, 5.602], [2.552, 3.1, 10.22], [2.732, 6.909, 7.299], [1.038, 7.936, 11.421], [0.962, 0.732, 5.418], [2.175, 5.969, 12.639], [3.757, 0.852, 10.993], [1.099, 5.104, 13.452], [9.45, 2.54, 5.666], [2.49, 1.681, 7.156], [4.426, 4.383, 13.438], [7.912, 9.303, 5.944], [4.918, 8.036, 12.463], [6.637, 8.912, 9.855], [9.066, 6.73, 6.657], [7.338, 7.711, 10.718], [4.341, 6.862, 6.954], [4.889, 5.607, 6.049], [3.934, 0.486, 12.576], [9.337, 5.275, 5.975], [9.752, 3.648, 9.227], [1.349, 10.266, 15.881], [0.046, 7.358, 6.987], [2.292, 5.808, 10.051], [9.408, 4.478, 10.577], [7.828, 9.237, 7.577], [9.634, 10.071, 24.811], [2.016, 6.642, 22.223], [8.284, 4.091, 17.837], [0.247, 1.321, 24.532], [6.966, 8.32, 25.902], [5.815, 3.071, 26.341], [4.375, 3.069, 24.822], [3.006, 10.062, 26.284], [6.814, 1.191, 17.788], [0.562, 6.571, 26.347], [9.464, 6.341, 22.736], [5.815, 6.574, 26.341], [8.444, 1.428, 19.897], [9.419, 3.145, 22.73], [6.967, 4.822, 25.907], [3.005, 6.566, 26.295], [8.818, 6.64, 18.579], [0.248, 4.819, 24.535], [9.632, 3.071, 24.814], [2.54, 8.676, 22.306], [2.969, 1.319, 24.336], [5.495, 4.819, 24.525], [3.006, 3.061, 26.3], [10.555, 1.414, 21.091], [9.633, 6.571, 24.81], [4.252, 10.013, 22.693], [0.563, 3.068, 26.351], [9.806, 1.837, 17.244], [2.107, 2.314, 15.316], [2.934, 1.29, 21.146], [9.115, 10.088, 22.698], [3.181, 4.801, 22.252], [10.343, 1.064, 18.998], [6.945, 2.876, 22.059], [1.487, 1.589, 22.358], [5.496, 8.317, 24.516], [4.378, 6.567, 24.821], [2.972, 8.307, 24.336], [8.254, 3.075, 26.279], [9.984, 8.288, 19.21], [9.148, 4.92, 20.55], [0.988, 9.827, 19.267], [1.715, 8.316, 25.921], [1.713, 4.816, 25.927], [8.223, 4.821, 24.322], [0.867, 7.67, 14.696], [8.622, 8.223, 22.138], [8.222, 1.325, 24.322], [6.963, 1.322, 25.905], [10.403, 7.994, 21.18], [4.891, 1.196, 21.785], [8.254, 10.072, 26.272], [0.4, 5.829, 21.295], [1.456, 4.022, 21.8], [7.989, 2.244, 16.708], [2.97, 4.809, 24.343], [0.564, 10.069, 26.348], [4.38, 10.067, 24.813], [5.544, 7.629, 20.012], [1.715, 1.317, 25.923], [4.744, 9.614, 12.738], [0.251, 8.322, 24.527], [7.992, 4.57, 22.167], [5.815, 10.071, 26.335], [8.255, 6.575, 26.274], [8.072, 8.68, 20.302], [8.225, 8.319, 24.32], [10.03, 5.441, 12.96], [6.994, 6.642, 22.195], [5.493, 1.321, 24.52], [7.199, 10.385, 19.38], [8.476, 1.428, 21.951], [9.629, 3.617, 12.447], [5.002, 3.176, 11.082], [6.772, 5.609, 14.358], [6.531, 3.399, 15.675], [9.096, 9.982, 18.466], [0.608, 6.286, 19.405], [1.125, 6.828, 16.126], [6.798, 3.409, 12.972], [10.504, 5.43, 16.942], [10.846, 7.907, 17.254], [3.425, 9.635, 17.813], [1.392, 10.126, 22.741], [8.866, 3.665, 14.482], [2.478, 0.316, 13.272], [4.928, 5.634, 14.79], [4.53, 6.481, 22.632], [10.372, 1.215, 14.074], [4.091, 5.341, 20.51], [2.749, 6.9, 16.563], [1.426, 0.929, 14.679], [6.446, 10.002, 16.145], [1.442, 5.18, 14.999], [6.427, 9.217, 17.736], [3.014, 10.413, 19.215], [3.042, 9.017, 20.398], [9.635, 5.007, 18.483], [4.192, 3.057, 22.667], [6.706, 10.83, 21.392], [4.744, 10.972, 19.733], [4.568, 7.187, 13.835], [5.582, 6.277, 20.989], [4.937, 10.642, 15.776], [0.155, 3.693, 18.98]]}, "run_times": ["melt and quench of 2 cells with the learned potential PET-MAD, 64 runs (177 atoms): 2,347 to 5,969 s each on 4 vCPUs (AMD EPYC, Intel Xeon).", "r²SCAN relaxation, 125 runs (177 atoms): 145 to 1,381 s each on 16 vCPUs (AMD EPYC, Intel Xeon).", "HSE06 single point, 3 runs (177 atoms): 746 to 1,164 s each on 16 vCPUs (AMD EPYC)."]}